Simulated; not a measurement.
{"film": "amorphous In–Ga–Zn oxide (In:Ga:Zn = 4:1:1)", "defect": "one H in an oxygen vacancy", "series": "Single H atoms in oxygen vacancies in amorphous In–Ga–Zn oxide (In:Ga:Zn = 4:1:1), from site to site", "method": "Plane-wave PAW DFT in our DFT code, at the one k-point (¼, ¼, ¼) and at the film's own fixed lattice. r²SCAN found the structures, with the middle of a smooth cutoff at 330 eV in the searches and then at 540 eV. HSE06, DD-PBE0 and HISS are single points at those structures, at 510 eV. DD-PBE0 has 1/ε∞ = 0.257 of exact exchange, by the film's calculated ε∞, and HISS is a double range-separated hybrid. An even number of electrons was relaxed without spin, and then tested for a lower magnetic state in r²SCAN, but in the hybrids only at saddles with a narrow gap. \"HSE06, relaxed\" is no single point, but has each structure converged again in HSE06. At each charge DFT relaxed starting structures about the site, and for a full shell that stayed there a learned potential proposed more. The lowest form at the site was taken, which needn't be the lowest in the cell. Where hops were searched, it then settled, step by step, into any lower minimum that it reaches with its electrons kept, either over less than 0.2 eV or, if that minimum is no hop away, by a way no higher than its lowest hop. Values are for the settled form unless they say otherwise. Only forms with the H on metal were searched, and a hydroxyl beside trapped electrons may lie lower. Further electrons count as the defect's if a metal within 4.2 Å of the H has a good share of them, so their trap may be a new bond beside it. Some starts at −1 moved metals or an O by 1 to 3 Å to make room for one, and how fast such a form arises is unknown. The learned potential followed up only the first round of those starts, and only where that gave a new or lower form. A formation energy has the Fermi level at the conduction edge, counts O from ½O₂ and H from ½H₂ at rest, and has Kumagai and Oba's correction for a charge's images. A level (q/q′) is the Fermi level at which those charges tie. Levels are counted from the same method's conduction edge in the perfect cell, with its atoms at rest, so a negative one is in the gap and a positive one in the band. That edge is at Γ, from a 2×2×2 mesh. Electrons that spread over more than a quarter of the atoms are the band's, and give no value. Atoms' shares and charges, lengths and harmonic wavenumbers are r²SCAN's. A free energy adds the ideal gas and three modes for each atom that comes or goes, and no other change in the film's vibrations or edges. To see whether the glass itself had relaxed, each full shell's form was undone, with any missing O put back in the best of up to 25 holes. A form one hop away wasn't, and may include such a gain. It's the end of one of the lowest few hops, and others may end lower. In, Ga and Zn count as bonded to O within 2.65, 2.35 and 2.5 Å, and to H within 2.45, 2.2 and 2.25. A bond to O is broken or made if it passes that by 0.15 Å on both sides. Coordinates are in Å from the O, the vacant site, the H or the middle of two H.", "film's_making": "The film is modelled by 7 cubic, periodic and stoichiometric cells of 174 atoms, with no surface and no hydrogen of their own. A learned potential cooled each from a melt, at 10 K/ps from 1,900 to 700 K, at no pressure. 1 more of this film's cells was dropped for beginning to crystallise. r²SCAN relaxed the cells to zero pressure, though a cube keeps a shear stress of about 1 GPa, and aged them: it put a vacancy (neutral, and +2) or a proton at each O, or a hydride beside each metal atom, relaxed, undid that and relaxed again, and kept any form that was over 0.04 eV lower with no O–O or metal–metal bond. A wider search can still find lower ones. A sputtered or ALD film isn't made so, and its structure may differ.", "known_errors": "At 34 sites r²SCAN's search was repeated with twice the effort and another seed. Of their 60 forms, 49 kept their energy within 0.05 eV. Seven came out lower, by up to 0.4 eV (about 30% of r²SCAN's gap), and four higher, by up to 0.75. Forms in five compositions were relaxed again in cells eight times as large, in r²SCAN at the lower cutoff and with no new search. Some bare vacancies then gave their electrons to the band, and fell by 0.4 to 1.5 eV (30% of r²SCAN's gap or more), so the small cell can hold forms that a film wouldn't. They were all three neutral ones whose filled level lay within 0.3 eV of the conduction edge, three of 13 from there to 0.7, and seven of nine at +1 within 0.6, but none of 13 deeper forms. With electrons kept at the defect, 39 levels moved by 0.05 eV (root mean square; 4% of that gap), and 81 formation energies by 0.06, but 20 others, in which more than five atoms move over 0.5 Å, by 0.18 (15%). At the same structures, 16 r²SCAN levels differed in VASP by 0.04 eV, and 40 formation energies by 0.07 (root mean squares; 3 and 5% of the gap). From each method's conduction edge, 29 levels lay on average 0.57 eV higher in r²SCAN than in the RPA with G₀W₀'s edge, and 0.40 higher in HSE06 (19 and 14% of G₀W₀'s gap). DD-PBE0's and HISS's differed from the RPA's by 2 and 5% of it (root mean squares), though their gaps are 17% wider. Those tests were made before starts that rearrange the film were added at −1. With about twice the starts, that form's energy then stayed within 0.05 eV at 11 of 16 sites, fell at two, by up to 0.7 eV (about half of r²SCAN's gap), and rose at three, by up to 0.5. In cells eight times as large, 20 forms with two electrons trapped beside one H were relaxed again too. Five of the nine whose filled level lay over r²SCAN's conduction edge or within 0.3 eV of it gave them to the band, but none of 11 deeper ones. With their electrons kept, their levels moved by 0.05 eV (root mean square; 3% of r²SCAN's gap). ", "lab_check": "We found no measured thermodynamic level or formation energy of this defect in an amorphous film, so those and their trends with composition are unchecked. In crystalline ZnO, r²SCAN makes H on an O site a shallow donor, as is observed. Five of hydrogen's harmonic wavenumbers in crystalline ZnO and In₂O₃ were 5.3% from measured ones in r²SCAN (root mean square, with the stretches' anharmonicity taken out), which just misses our bar of 5%. This defect's two were 8% low and 5% high. HSE06's gap of amorphous InGaZnO₄ is 21% under measured ones, and DD-PBE0's and HISS's are 8 to 9% over.", "cell": {"atoms": "In48 Ga12 Zn12 O102", "side_Å": 13.23, "film's_density_g/cm³": 6.37}, "site": "cell 2, site 167 (In2Ga), an O that was chosen at random, apart from its cell's others", "that_O_in_the_perfect_film": {"its_metals_(and_how_many_O_each_has)": "Ga at 1.89 Å (5 O), In at 2.07 Å (5 O), In at 2.12 Å (6 O)", "Bader_charge_e": -1.28, "electron's_potential_energy_over_the_mean_at_O_eV": -0.02, "atoms_within_3.5_Å_xyz": "O 0.00 0.00 0.00; Ga -1.01 1.10 1.16; In 1.46 1.10 -0.97; In -1.43 -1.38 -0.73; O -2.60 0.27 0.39; O 1.00 -2.72 0.39; O 0.78 1.78 2.31; O 2.98 0.46 0.66; O -1.05 2.84 0.57; O 0.14 2.09 -2.44; In 2.59 -1.59 1.12; O -1.91 -2.32 1.28; O 2.44 -0.09 -2.39; O -2.34 -0.40 -2.46; O -0.22 -2.66 -2.22; O -1.66 0.91 2.91; O 1.66 -0.96 2.90"}, "cell's_gap_eV": {"r²SCAN": 1.15, "HSE06": 2.21, "DD-PBE0": 2.96, "HISS": 3.09, "HSE06, relaxed": 2.27}, "calculated_static_permittivity_in_the_correction": 14.0, "charges": [{"charge": "+1", "starting_structures": "28", "hydrogen_is": "H on metal", "hydrogen": [{"nearest_O_Å": 2.687, "its_metals": "In at 1.86 Å (4 O), In at 1.90 Å (5 O)", "Bader_charge_e": -0.43}], "from_the_chosen_site_Å": 0.72, "film's_change": {"furthest_move": "Ga by 1.10 Å", "move_over_0.5_Å": "1 Ga, 5 O and 1 In", "bonds_broken": "3 In–O and 1 Zn–O", "bonds_made": "4 In–O and 1 Ga–O"}, "atoms_within_3.5_Å_xyz": "H 0.00 0.00 0.00; In 1.29 1.31 -0.29; In -1.47 -1.21 -0.07; O 0.89 -2.32 1.02; O -2.54 0.40 1.05; O 0.15 2.26 -1.86; O -0.30 -2.47 -1.57; O 2.45 0.20 -1.71; O -0.71 2.80 1.00; O -2.57 -0.03 -1.70; O 2.76 0.68 1.37; Ga -1.95 1.93 1.95; In 2.61 -1.38 1.82; O -1.93 -2.13 1.96", "H's_wavenumbers_cm⁻¹": [1572, 664, 563], "formation_energy_eV": {"r²SCAN": 2.79, "HSE06": 2.88, "DD-PBE0": 3.22, "HISS": 3.53, "HSE06, relaxed": 2.92}, "of_which_the_images'_correction_in_r²SCAN_eV": 0.1, "a_lower_form_one_hop_away": {"hop": "from H on metal to a hydroxyl", "barrier_in_r²SCAN_eV": 1.26, "formation_energy_eV": {"r²SCAN": 2.5, "HSE06": 2.49, "DD-PBE0": 2.83, "HISS": 3.3, "HSE06, relaxed": 2.52}}, "to_add_for_a_free_energy_eV": {"note": "Those two gases can't be in equilibrium together. In H₂, water sets a far lower potential for O, which wasn't calculated."}}, {"charge": "0", "starting_structures": "4, of which 4 gave electrons to the conduction band", "no_form": "r²SCAN found none here, and the hybrids weren't tried."}, {"charge": "−1", "starting_structures": "66, of which 43 gave electrons to the conduction band, 5 trapped their charge elsewhere in the film and 2 went to another place or bonding", "hydrogen_is": "H on metal", "hydrogen": [{"nearest_O_Å": 2.242, "its_metals": "Ga at 1.57 Å (3 O), In at 1.99 Å (5 O)", "Bader_charge_e": -0.45}], "trapped_electrons": {"of_the_highest_filled_level": "In with 4 O has 25% (and gains 0.76 e), In with 5 O has 10% (and gains 0.28 e)", "closest_of_those_metals": "In–In at 2.95 Å, against 3.59 in the perfect film"}, "from_the_chosen_site_Å": 0.83, "film's_change": {"furthest_move": "O by 1.88 Å", "move_over_0.5_Å": "1 O", "bonds_broken": "1 In–O", "bonds_made": "2 In–O"}, "atoms_within_3.5_Å_xyz": "H 0.00 0.00 0.00; Ga -1.23 0.65 0.71; In 1.33 0.26 -1.46; O 0.62 -1.82 -1.16; O 0.79 1.31 1.98; O -2.58 -0.38 -0.15; O -1.28 2.41 0.18; O 2.84 -0.28 0.19; In -1.52 -2.09 -1.30; O 1.71 2.27 -0.93; O -1.76 0.39 2.46; In 2.16 -2.32 0.59; O 0.14 1.17 -3.02; O 1.50 -1.55 2.45; In 0.69 3.09 0.85; In 2.57 0.30 2.28", "H's_wavenumbers_cm⁻¹": [2000, 776, 643], "trapped_electrons'_Kohn–Sham_level_eV": {"r²SCAN": -0.08, "HSE06": -0.57, "DD-PBE0": -1.26, "HISS": -1.03, "HSE06, relaxed": -0.74}, "formation_energy_eV": {"r²SCAN": 5.27, "HSE06": 4.95, "DD-PBE0": 4.66, "HISS": 5.07, "HSE06, relaxed": 4.91}, "of_which_the_images'_correction_in_r²SCAN_eV": 0.08, "to_add_for_a_free_energy_eV": {"for its H, against 0.05 bar of H₂": {"100 °C": 0.33}, "note": "Those two gases can't be in equilibrium together. In H₂, water sets a far lower potential for O, which wasn't calculated."}}], "level_(+1/−1)_from_the_conduction_edge_eV": {"r²SCAN": 1.24, "HSE06": 1.04, "DD-PBE0": 0.72, "HISS": 0.77, "HSE06, relaxed": 1.0}, "that_level_with_the_lower_forms_one_hop_away_eV": {"r²SCAN": 1.39, "HSE06": 1.23, "DD-PBE0": 0.91, "HISS": 0.89, "HSE06, relaxed": 1.19}, "stable_charge_at_the_conduction_edge,_before_any_hop": {"r²SCAN": "+1", "HSE06": "+1", "DD-PBE0": "+1", "HISS": "+1", "HSE06, relaxed": "+1"}, "those_methods_agree_on_it": true, "formation_energy_of_this_site's_vacancy_with_no_H,_before_any_settling_elsewhere,_by_charge_eV": {"+2": {"r²SCAN": 2.5, "HSE06": 2.65, "DD-PBE0": 3.33, "HISS": 3.69, "HSE06, relaxed": 2.78}, "0": {"r²SCAN": 3.4, "HSE06": 3.27, "DD-PBE0": 3.3, "HISS": 3.78, "HSE06, relaxed": 3.27}}, "energy_of_filling_it_from_H₂,_for_each_H,_with_electrons_at_the_conduction_edge_eV": {"from charge 0 to +1": {"r²SCAN": -0.62, "HSE06": -0.39, "DD-PBE0": -0.08, "HISS": -0.24, "HSE06, relaxed": -0.35}, "from charge +2 to +1": {"r²SCAN": 0.29, "HSE06": 0.23, "DD-PBE0": -0.11, "HISS": -0.16, "HSE06, relaxed": 0.14}}, "repeats": [{"method": "Exact exchange with RPA correlation in our DFT code, on r²SCAN's orbitals, with a screening cutoff of 200 eV and at the same k-point and structures. The program warns of so coarse a mesh, but in one InGaZnO₄ cell a 2×2×2 one moved a level and two barriers by under 0.01 eV (about 1% of a barrier). The gap and the edge are G₀W₀'s, on r²SCAN, with a 2×2×2 mesh and a screening cutoff of 100 eV, and the images' correction is r²SCAN's.", "cell's_gap_eV": 2.57, "level_(+1/−1)_from_the_conduction_edge_eV": 0.71}], "notes": ["At charge +1, the film doesn't go back once the defect is undone, but in r²SCAN stays 0.76 eV over where it began.", "At charge −1, in r²SCAN, the highest filled level lies over the conduction edge or within 0.3 eV of it, so in a larger cell the band may take its electrons.", "At charge −1, a start whose charge was trapped further off, and so doesn't count as this defect's, lay 0.2 eV lower in the search."], "note_on_the_runs": "A run of rough relaxations has up to four, with the time of all and the steps of the longest.", "run_times": ["rough r²SCAN relaxations of a search, in our DFT code, 26 runs (174 atoms): 51 to 887 s each on 8 vCPUs (AMD EPYC).", "relaxations with a learned potential, and not DFT, 2 runs (174 atoms): 7 to 8 s each on one shared H100.", "rough r²SCAN relaxations of a search, in our DFT code, 20 runs (174 atoms): 300 to 1,455 s each on 4 vCPUs (AMD EPYC, Intel Xeon).", "r²SCAN relaxation and single point, in our DFT code, 4 runs (174 atoms): 250 to 580 s each on 8 vCPUs (AMD EPYC, Intel Xeon).", "single points in HSE06, DD-PBE0, HISS, with the search for lower states, in our DFT code, 2 runs (174 atoms): 53 to 54 s each on one H200.", "HSE06 relaxation and single point, in our DFT code, 2 runs (174 atoms): 22 to 31 s each on one H200.", "r²SCAN force constants by finite differences, in our DFT code, 3 runs (174 atoms): 264 to 325 s each on 8 vCPUs (AMD EPYC).", "single points in HSE06, DD-PBE0, HISS, with the search for lower states, in our DFT code (174 atoms): 61 s on one H100.", "HSE06 relaxation and single point, in our DFT code (174 atoms): 25 s on one H100.", "the molecule O₂ in each method, in our DFT code (2 atoms): 58 s on one H200.", "the molecule H₂ in each method, in our DFT code (2 atoms): 136 s on one H200.", "single point with r²SCAN, then GW, in our DFT code (174 atoms): 40 s on one H200.", "single point with r²SCAN, then the RPA, in our DFT code (174 atoms): 108 s on one H200.", "single point with r²SCAN, then the RPA, in our DFT code (174 atoms): 323 s on one H100.", "single points in r²SCAN, HSE06, DD-PBE0, HISS, with the search for lower states, in our DFT code (174 atoms): 131 s on one H200.", "single points in HSE06, with the search for lower states, in our DFT code (174 atoms): 41 s on one H200."]}